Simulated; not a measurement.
{"formula": "BaPt4Ga6", "space_group": "P-6m2", "property": "Bader charges", "method": {"name": "r²SCAN, with Bader's analysis of the density", "program": "our DFT code", "known_error": "In our tests on over 100 crystals, our DFT code's and VASP's mean charges of an element differed by 0.01 e in the median, and by about 0.3 e at most, in perchlorates, where our DFT code's match a calculation with all the electrons."}, "notes": ["Sites are numbered by element in the order of the structure's list, and are given only where an element's atoms differ by 0.05 e or more.", "A Bader charge is not an oxidation state: in a salt it's usually smaller, and in an alloy it also counts how the atoms share the space.", "Our own script averages the atoms' charges, and gives any maximum of the density on a bond between two like atoms of a non-metal or metalloid to those atoms.", "Electrons between the atoms, as in an electride, count as an atom's unless the density has a maximum there.", "The values leave out spin–orbit coupling."], "structure": {"cell": {"a": 7.41, "c": 4.119}, "sites": [["Ba", "1a", 0, 0, 0], ["Pt", "1c", "1/3", "2/3", 0], ["Pt", "3k", 0.7933, 0.2067, 0.5], ["Ga", "3j", 0.5335, 0.4665, 0], ["Ga", "3k", 0.2004, 0.7996, 0.5]], "relaxed_in": "r²SCAN", "starting_structure": "a calculated one from the Alexandria database"}, "values": {"mean_charges_e": {"Ba": 1.27, "Pt": -1.18, "Ga": 0.58}, "charges_of_unlike_sites_e": {"Pt1": -1.5, "Pt2": -1.07, "Ga1": 0.65, "Ga2": 0.5}, "mean_basin_volumes_Å3": {"Ba": 23.1, "Pt": 22.4, "Ga": 13.9}}, "ground_state": {"method": "r²SCAN", "program": "our DFT code", "energy_above_hull_meV_per_atom": 24, "magnetic_order": "none"}, "run_times": {"this_property": ["Our DFT code, r²SCAN single point with Bader charges (11 atoms, 588 k-points): 39 s on 4 vCPUs (AMD EPYC)."]}}